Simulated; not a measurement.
{"reaction": "Al(NHtBu)3 → Al(NH2)(NHtBu)2 + Me2C=CH2", "what": "Loss of an alkene from NHtBu in tris(tert-butylamido)aluminium, in the gas", "ligands": {"NHtBu": "tert-butylamido", "NH2": "amido"}, "about": "Each species is calculated as one uncharged molecule in vacuum, in its lowest form found, whatever its form in a real solid, liquid or vapour. Molecules are chosen to fill series, and some have never been made.", "series": ["Loss of an alkene from NHtBu in M(NHtBu)3, in the gas", "Loss of an alkene from X in AlX3, in the gas", "Loss of an alkene from NHtBu in Al(NHtBu)Z2, in the gas"], "method": {"program": "The DFT code, in Gaussian basis sets, with all electrons and scalar relativity (X2C).", "structures": "Shapes, conformers and spins were searched with the learned potential OrbMol-v2. The lowest few of each spin were then relaxed in PBE0-D3(BJ), which also gave the harmonic vibrations. That used x2c-TZVPPall on C and H, and the energies' basis on other atoms.", "energies": "Single points on those structures, each with a search for lower electronic states, in x2c-TZVPPall (quadruple zeta from K on) with added diffuse functions, and with no counterpoise correction. Open shells are unrestricted, and so is a singlet where that lowers it. Each species has the spin that is lowest in ωB97M-V, which is the main method. ωB97M(2) is a double hybrid.", "CCSD(T)": "On restricted Hartree–Fock orbitals, in x2c-TZVPPall, plus MP2's change on going to x2c-QZVPPall with added diffuse functions. Hf to Hg instead have cc-pwCVTZ-PP and cc-pwCVQZ-PP, with core potentials. The valence is correlated, with any shells just under it, and the rest is frozen. It isn't extrapolated to a complete basis.", "thermal_terms": "An ideal gas at 1 bar, of rigid rotors with PBE0-D3(BJ)'s unscaled harmonic vibrations. The entropy of modes under about 100 cm⁻¹ is damped by Grimme's formula. Only one conformer counts, so entropies and free energies of floppy molecules are rough. All the methods share these terms, and the spin–orbit shift.", "charges_and_bond_orders": "Intrinsic charges and spin populations come from the DFT code's own form of intrinsic atomic orbitals, and bond orders are Wiberg–Mayer indices in similar orbitals.", "spin_orbit_coupling": "Only degenerate radicals' first-order lowering is counted, from their PBE0 orbitals, or for a free atom from the DFT code's built-in PBE atom."}, "check_against_measurements": "This kind of step is unchecked, as the check had no such case. On 16 measured enthalpies of reductive elimination (of H2, CH4, SiH4 or a halogen, mostly from groups 13 and 14), ωB97M-V is off by a mean of 11 kJ/mol (3.7%), and passes the marks that were set beforehand.", "check_of_the_search": "Of 139 random reactions that were searched again, with 2.5 times the effort and other random starts, 0 of 263 species and 2 of 32 saddles came out over 4 kJ/mol lower. The largest fall in a barrier was 41 kJ/mol (13%). The reaction enthalpies moved by a mean of 0.1 kJ/mol (0.04%). That leaves out 1 whose repeat hadn't ended.", "products_less_reactants": {"enthalpy_at_298_K_kJ_per_mol": {"ωB97M-V": 54.4, "PBE0-D3(BJ)": 60.9, "r²SCAN-D4": 53.7, "ωB97M(2)": 57.1, "CCSD(T)": 54.3}, "agreement": "The 5 values agree on its sign. They span 7 kJ/mol, or 13% of ωB97M-V's.", "its_parts_kJ_per_mol": {"ωB97M-V electronic energy": 65.5, "spin–orbit shift": 0.0, "PBE0-D3(BJ) zero-point energy": -14.3, "heating to 298 K": 3.2}, "PBE0-D3(BJ)_entropy_at_298_K_J_per_mol_K": 204, "ωB97M-V_Gibbs_energy_at_1_bar_kJ_per_mol": {"298 K": -6, "500 K": -50, "700 K": -94}, "D3(BJ)_dispersion's_part_of_PBE0's_value_kJ_per_mol": 18.8}, "barrier": {"path": "One step, in the reactant's spin, in which a hydrogen moves from the alkyl group's second carbon to the ligand's donor atom, whose bond to that group breaks. No other mechanism was searched, and one may be faster.", "search": "It's the lowest found in 48 tries with the learned potential OrbMol-v2, refined in PBE0-D3(BJ). Only the potential's own saddle, which lies close by, was followed downhill to both sides.", "check_against_measurements": "This kind of step is unchecked, as the check had no such case. A check on 9 measured activation energies (of β-hydride elimination from alkyls of B, Al and Ga, and of the decay of SiH4, Si2H6 and GeH4) missed its marks, as only 5 gave a saddle in PBE0. With ωB97M-V added for such saddles, 9 of the same cases give one, and ωB97M-V is off by a mean of 10 kJ/mol (6.3%), and most on Si2H6, whose saddle lies under its products. Its changes between like molecules are 83% off, and too few are clear for a verdict.", "from_the_separate_reactants_to_the_saddle_without_tunnelling": {"enthalpy_at_298_K_kJ_per_mol": {"ωB97M-V": 273.2, "PBE0-D3(BJ)": 266.1, "r²SCAN-D4": 265.0, "ωB97M(2)": 278.9, "CCSD(T)": 280.3}, "agreement": "The 5 values agree on its sign. They span 15 kJ/mol, or 6% of ωB97M-V's.", "its_parts_kJ_per_mol": {"ωB97M-V electronic energy": 291.4, "spin–orbit shift": 0.0, "PBE0-D3(BJ) zero-point energy": -17.9, "heating to 298 K": -0.4}, "PBE0-D3(BJ)_entropy_at_298_K_J_per_mol_K": 6, "ωB97M-V_Gibbs_energy_at_1_bar_kJ_per_mol": {"298 K": 271, "500 K": 270, "700 K": 269}, "D3(BJ)_dispersion's_part_of_PBE0's_value_kJ_per_mol": -6.6}, "saddle_in_PBE0-D3(BJ)": {"imaginary_wavenumber_cm⁻¹": 1099, "breaking": [{"bond": "C–H", "length_Å": 1.693, "order": 0.29}, {"bond": "N–C", "length_Å": 1.575, "order": 0.83}], "forming": [{"bond": "N–H", "length_Å": 1.143, "order": 0.56}], "moving_hydrogen's_intrinsic_charge_e": 0.3, "centre's_intrinsic_charge_e": 1.19, "atoms_Å": "Al 0.000 0.000 0.000; C 3.220 2.133 -0.742; C 1.983 2.230 0.150; C 2.361 2.891 1.474; C 0.922 3.069 -0.548; N 1.454 0.901 0.402; H 3.655 3.118 -0.929; H 2.962 1.679 -1.701; H 3.982 1.509 -0.269; H 3.106 2.290 2.000; H 2.780 3.888 1.316; H 1.484 2.979 2.118; H 1.289 4.078 -0.739; H 0.651 2.626 -1.511; H 0.025 3.151 0.072; H 2.140 0.305 0.858; C 2.394 -2.458 0.580; C 1.118 -2.663 -0.201; C 1.119 -2.177 -1.643; C 0.572 -4.073 -0.099; N 0.166 -1.739 0.648; H 2.882 -3.394 0.856; H 1.057 -1.776 1.364; H 3.110 -1.816 0.060; H 1.790 -2.799 -2.237; H 1.514 -1.155 -1.709; H 0.130 -2.208 -2.112; H -0.446 -4.156 -0.492; H 0.578 -4.405 0.942; H 1.211 -4.751 -0.667; H -0.668 -2.223 0.966; C -3.870 0.897 -0.789; C -2.700 0.050 -1.286; C -2.862 -1.373 -0.774; C -2.694 0.037 -2.815; N -1.452 0.620 -0.794; H -3.894 0.909 0.301; H -4.823 0.510 -1.156; H -3.771 1.928 -1.138; H -2.883 -1.393 0.318; H -2.049 -2.015 -1.123; H -3.799 -1.801 -1.135; H -2.568 1.050 -3.205; H -1.868 -0.572 -3.187; H -3.629 -0.365 -3.214; H -1.399 1.597 -1.048"}}, "rates": {"method": "Transition-state theory for this one path, with no tunnelling or recrossing. It's capped where the step or its reverse would outrun the collisions of hard spheres 5 Å across. It's the forward rate alone, in the high-pressure limit, so a small molecule at a reactor's pressure can be far slower, and a surface far faster. The rates aren't checked against measurements, and an error of 10 kJ/mol changes one 8-fold at 300 °C. The methods share their entropies, whose error can be tenfold too, and isn't in the spread.", "200 °C": {"log10_of_the_rate_per_s": {"ωB97M-V": -16.9, "PBE0-D3(BJ)": -16.1, "r²SCAN-D4": -16.0, "ωB97M(2)": -17.5, "CCSD(T)": -17.6}, "spread_across_methods_in_powers_of_ten": 1.7, "in_ωB97M-V": {"set_by": "the saddle", "ΔH_kJ_per_mol": 273, "log10_of_the_prefactor_of_exp(−ΔH/RT)_per_s": 13.3}}, "300 °C": {"log10_of_the_rate_per_s": {"ωB97M-V": -11.5, "PBE0-D3(BJ)": -10.9, "r²SCAN-D4": -10.8, "ωB97M(2)": -12.0, "CCSD(T)": -12.2}, "spread_across_methods_in_powers_of_ten": 1.4, "in_ωB97M-V": {"set_by": "the saddle", "ΔH_kJ_per_mol": 273, "log10_of_the_prefactor_of_exp(−ΔH/RT)_per_s": 13.4}}, "400 °C": {"log10_of_the_rate_per_s": {"ωB97M-V": -7.8, "PBE0-D3(BJ)": -7.2, "r²SCAN-D4": -7.1, "ωB97M(2)": -8.2, "CCSD(T)": -8.3}, "spread_across_methods_in_powers_of_ten": 1.2, "in_ωB97M-V": {"set_by": "the saddle", "ΔH_kJ_per_mol": 273, "log10_of_the_prefactor_of_exp(−ΔH/RT)_per_s": 13.4}}}, "species": [{"species": "Al(NHtBu)3", "name": "tris(tert-butylamido)aluminium", "formula": "C12H30AlN3", "spin": "singlet", "starts_relaxed": {"by the learned potential": 48, "by DFT, until clearly higher": 2}, "in_PBE0-D3(BJ)": {"bonds_to_the_centre": [{"ligand": "NHtBu", "count": 3, "distances_Å": {"Al–N": 1.781}, "bond_order": 0.89, "relaxed_force_constant_N_per_m": 360, "ligand's_intrinsic_charge_e": -0.39}], "angles_degrees": {"N–Al–N": [120]}, "centre's_charge_e": {"intrinsic": 1.16, "Bader": 2.44}, "dipole_moment_D": 0.02, "highest_filled_level_eV": -6.1, "orbital_gap_eV": 5.71, "zero_point_energy_kJ_per_mol": 1092.3, "entropy_at_298_K_J_per_mol_K": 623, "strongest_harmonic_infrared_bands_[cm⁻¹,km/mol]": [[1059, 170], [1273, 475], [1405, 171], [3035, 202], [3128, 270]], "atoms_Å": "Al 0.000 0.000 0.000; C 2.813 2.556 -1.238; C 1.807 2.420 -0.095; C 2.430 2.961 1.193; C 0.568 3.238 -0.426; N 1.458 1.019 0.084; H 3.118 3.596 -1.384; H 2.380 2.185 -2.168; H 3.711 1.969 -1.027; H 3.320 2.384 1.457; H 2.727 4.007 1.087; H 1.720 2.881 2.018; H 0.830 4.288 -0.562; H 0.106 2.886 -1.351; H -0.163 3.179 0.385; H 2.292 0.498 0.312; C 0.841 -3.441 1.887; C 1.159 -2.731 0.570; C 2.511 -2.046 0.691; C 1.221 -3.762 -0.558; N 0.120 -1.754 0.282; H -0.132 -3.935 1.828; H 0.804 -2.720 2.705; H 1.590 -4.201 2.123; H 3.290 -2.778 0.909; H 2.504 -1.314 1.502; H 2.777 -1.545 -0.243; H 1.457 -3.271 -1.504; H 0.256 -4.263 -0.670; H 1.977 -4.526 -0.362; H -0.770 -2.227 0.222; C -3.847 1.007 0.506; C -2.961 0.304 -0.523; C -3.074 -1.201 -0.329; C -3.441 0.661 -1.931; N -1.582 0.736 -0.355; H -3.524 0.753 1.517; H -4.896 0.724 0.392; H -3.777 2.092 0.392; H -2.759 -1.486 0.678; H -2.464 -1.734 -1.062; H -4.108 -1.524 -0.458; H -3.361 1.739 -2.098; H -2.825 0.158 -2.678; H -4.484 0.373 -2.085; H -1.532 1.736 -0.481"}}, {"species": "Al(NH2)(NHtBu)2", "name": "amidobis(tert-butylamido)aluminium", "formula": "C8H22AlN3", "spin": "singlet", "starts_relaxed": {"by the learned potential": 40, "by DFT, until clearly higher": 2}, "in_PBE0-D3(BJ)": {"bonds_to_the_centre": [{"ligand": "NH2", "count": 1, "distances_Å": {"Al–N": 1.775}, "bond_order": 0.88, "relaxed_force_constant_N_per_m": 377, "ligand's_intrinsic_charge_e": -0.43}, {"ligand": "NHtBu", "count": 2, "distances_Å": {"Al–N": 1.779}, "bond_order": 0.88, "relaxed_force_constant_N_per_m": 367, "ligand's_intrinsic_charge_e": -0.39}], "angles_degrees": {"N–Al–N": [114, 122, 124]}, "centre's_charge_e": {"intrinsic": 1.21, "Bader": 2.45}, "dipole_moment_D": 0.03, "highest_filled_level_eV": -6.15, "orbital_gap_eV": 5.71, "zero_point_energy_kJ_per_mol": 794.7, "entropy_at_298_K_J_per_mol_K": 537, "strongest_harmonic_infrared_bands_[cm⁻¹,km/mol]": [[1273, 299], [1404, 116], [3035, 132], [3113, 117], [3129, 142]], "atoms_Å": "Al 0.000 0.000 0.000; N 1.612 -0.534 -0.517; H 2.382 -0.688 0.111; H 1.895 -0.733 -1.460; C -0.715 1.891 3.448; C -1.189 0.648 2.694; C -1.478 -0.470 3.696; C -2.467 0.982 1.939; N -0.162 0.218 1.758; H -1.459 2.228 4.174; H 0.211 1.679 3.990; H -0.516 2.705 2.749; H -1.830 -1.362 3.175; H -2.235 -0.170 4.425; H -0.570 -0.736 4.244; H -2.294 1.789 1.222; H -2.842 0.105 1.406; H -3.245 1.310 2.630; H 0.683 -0.009 2.266; C -0.235 -0.244 -3.224; C -1.526 0.218 -2.564; C -1.901 1.598 -3.108; C -2.641 -0.775 -2.894; N -1.346 0.292 -1.122; H 0.050 -1.235 -2.863; H -0.360 -0.304 -4.306; H 0.578 0.456 -3.017; H -2.063 1.571 -4.188; H -2.821 1.956 -2.638; H -1.109 2.317 -2.892; H -2.815 -0.838 -3.970; H -2.384 -1.768 -2.522; H -3.577 -0.469 -2.419; H -2.208 0.587 -0.686"}}, {"species": "Me2C=CH2", "name": "isobutene", "formula": "C4H8", "smiles": "C=C(C)C", "spin": "singlet"}], "run_times": ["search over shapes, conformers and spins, with the learned potential OrbMol-v2, 3 runs (12 to 46 atoms): 18 to 551 s each on 4 vCPUs (AMD EPYC, Intel Xeon).", "PBE0-D3(BJ) relaxations and vibrations, in the DFT code, 2 runs (34 to 46 atoms): 288 to 779 s each on 16 vCPUs (AMD EPYC, Intel Xeon).", "single points in four functionals, with PBE0's charges and bond orders, in the DFT code, 3 runs (34 to 46 atoms): 162 to 483 s each on 16 vCPUs (AMD EPYC, Intel Xeon).", "PBE0-D3(BJ) relaxations and vibrations, in the DFT code (12 atoms): 16 s on 4 vCPUs (AMD EPYC).", "single points in four functionals, with PBE0's charges and bond orders, in the DFT code (12 atoms): 53 s on 4 vCPUs (AMD EPYC).", "CCSD(T) in a triple-zeta basis, and MP2 in a quadruple-zeta one, in the DFT code, 3 runs (34 to 46 atoms): 49 to 167 s each on one H200.", "CCSD(T) in a triple-zeta basis, and MP2 in a quadruple-zeta one, in the DFT code (12 atoms): 16 s on 8 vCPUs (AMD EPYC).", "search for the saddle point, with the learned potential OrbMol-v2 (46 atoms): 1,830 s on 4 vCPUs (AMD EPYC).", "PBE0-D3(BJ) saddle search and vibrations, in the DFT code (46 atoms): 314 s on 16 vCPUs (AMD EPYC)."]}